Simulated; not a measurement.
{"material": "rutile TiO₂, as a (001) film strained 25% of the way to the lattice of RuO₂", "wanted": "its permittivity, soft modes and gap, as a capacitor's dielectric", "series": ["rutile TiO₂, as a (hkl) film strained 25% of the way to the lattice of RuO₂: the film's plane changes", "rutile TiO₂, as a (001) film strained 25% of the way to the lattice of an electrode: the electrode changes", "rutile TiO₂, as a (001) film strained towards the lattice of RuO₂: the share of the misfit changes"], "method": "Plane-wave PAW DFT in VASP 6.6.1 (a patched build, r10), at 0 K and without spin, in a neutral periodic cell, Ti₈O₁₆. It has a cutoff of 600 eV, mostly the GW potentials, a correction for Pulay stress, and 16 k-points, moved a quarter of a step off Γ. The learned potential PET-MAD searched for distortions from 33 shaken starts, and PBEsol relaxed its lowest minimum. Each functional relaxed the atoms and the lattice itself, and went on downhill wherever a vibration at Γ was unstable, alone or with a strain, whose stiffness was taken from the learned potential. So only distortions with this cell's period were tried. The film is a bulk cell with no surfaces, which can stretch and shear out of its plane. Its strain is counted from the stress-free cell's lattice in the same functional, made tetragonal at its own volume, and is positive in tension. The electrode gives only its lattice, which is relaxed in that functional without spin. The misfit is between the two crystals' lattices, each averaged to its ideal phase's symmetry. Force constants are by central differences: along all 69 directions in PBEsol, and along the soft and polar ones (15 in r²SCAN+rVV10 and 15 in the LDA) in the others, with PBEsol's between the rest. Optical permittivities and Born charges are by perturbation theory, which VASP doesn't have for meta-GGAs. So each permittivity that is labelled r²SCAN+rVV10 has that functional's structure and forces, but PBEsol's optical part and Born charges on that structure. For fields of 1 MV/cm, the atoms are relaxed at fixed strain under the field's forces on their zero-field Born charges, with the symmetry that the field leaves. Gaps are on a finer mesh through Γ. A hybrid's is for the r²SCAN+rVV10 structure, as PBEsol's gap there plus the hybrid's change from it on a coarse mesh. The dielectric-dependent hybrid is PBE0 with its share of exact exchange set to 1 over PBEsol's mean optical permittivity there.", "definitions": "Permittivities are relative and at fixed strain, for one domain with classical ions at 0 K, and have no part from moving walls, hopping defects or carriers. a, b and c are the conventional axes of the ideal rutile structure, as this cell deforms them. Where it shears them, values along a, b and c are along the three perpendicular directions that lie nearest to them. A mean is a third of the trace. A numerical range is for every force constant being 0.1 eV/Å² stiffer or softer, and a permittivity is given as over a value where a direction that carries a dipole is too flat to resolve. The permittivity between two fields is the change in electric displacement over the change in field, each applied to the relaxed cell. An axis's soft mode is the lowest transverse vibration that gives at least a tenth of the ions' permittivity along it, or else the one that gives most. Where several give about a tenth, a slight change in the forces can change which that is. Even with no strain, a film's plane can split equal vibrations, and so their share. A negative frequency is an imaginary one. A polar distortion is one that allows a polarisation which the ions on their ideal sites wouldn't, and may be only a dopant's off-centring. Shifts are from the nearest ideal sites, less the anions' mean shift. Their polarisation has no part from the electrons, and includes that of the atoms that move around a dopant or vacancy, which isn't ferroelectricity. Space groups hold within 0.012 Å, and coordinations are Hoppe's effective ones. A cell's framework is the bonds of the cations on Ti's sites, up to 1.3 times each one's mean length. The cell counts as its phase while it keeps most of the ideal framework's bonds, gains few others, and keeps roughly its shape, so it may be tilted, distorted, or rebuilt around a dopant.", "known_errors": ["Against measurements, where the first method is judged by marks that were set beforehand. In these checks alone, a cell with any polar distortion counts as having a 1/ε of 0, since none of the measured crystals is ferroelectric.", "1/ε of rutile, anatase, SnO₂ and GeO₂ at room temperature, in r²SCAN+rVV10, PBEsol and the LDA: 7 values are off by a mean 27%, 31% and 21%, or with signs −23%, −31% and −19% (mark 20%). That misses.", "1/ε of rutile, titanates and BaZrO₃ under 50 K, in r²SCAN+rVV10, PBEsol and the LDA: 6 values are off by a mean 32%, 49% and 31%, or with signs −27%, −49% and −2.7% (mark 20%). That misses.", "1/ε between undoped oxides or their axes, in r²SCAN+rVV10, PBEsol and the LDA: 20 changes are off by 23%, 24% and 26% of their mean size (mark 50%); the sign is right in 20, 20 and 20 of 20 (mark 80%). That passes. Scored again afterwards, with each polar cell's own permittivity: 20 changes are off by 24%, 26% and 26% of their mean size; the sign is right in 20, 19 and 20 of 20.", "Anatase's soft mode under strain, with no measurement on strained rutile, in r²SCAN+rVV10, PBEsol and the LDA: 3 changes are off by 113%, 121% and 62% of their mean size (mark 50%); the sign is right in 3, 3 and 3 of 3 (mark 100%). That misses.", "SrTiO₃'s permittivity between ±1 MV/cm at room temperature, from a fit that is probably extrapolated, and which of two directions in rutile a field lowers more, in r²SCAN+rVV10, PBEsol and the LDA: 1 value is off by 39%, 54% and 17%, or with signs 39%, 54% and 17% (mark 30%); the sign is right in 1, 1 and 1 of 1 (mark 100%). That misses.", "Undoped oxides' soft modes at room temperature, in r²SCAN+rVV10, PBEsol and the LDA: 11 values are off by a mean 17%, 27% and 15%, or with signs −14%, −27% and −9% (mark 15%). That misses.", "Lattice constants from rutile to RuO₂, IrO₂ and SnO₂, in r²SCAN+rVV10, PBEsol and the LDA: 6 changes are off by 10%, 17% and 16% of their mean size (mark 20%); the sign is right in 6, 6 and 6 of 6 (mark 100%). That passes.", "Undoped oxides' lattice constants at room temperature, in r²SCAN+rVV10, PBEsol and the LDA: 12 values are off by a mean 0.2%, 0.3% and 1.2%, or with signs −0.2%, −0.3% and −1.2% (mark 0.5%). That passes.", "Undoped oxides' optical permittivity, which for the first method is PBEsol's on its structure, in r²SCAN+rVV10, PBEsol and the LDA: 7 values are off by a mean 15%, 16% and 15%, or with signs 15%, 16% and 15% (mark 10%). That misses.", "Undoped oxides' gaps, mostly optical ones, in HSE06, the dielectric-dependent hybrid, r²SCAN+rVV10, PBEsol and the LDA: 18 values are off by a mean 8%, 6%, 29%, 42% and 40%, or with signs −2.6%, 3.0%, −29%, −42% and −40% (mark 10%); 11 changes are off by 38%, 20%, 38%, 48% and 43% of their mean size (mark 50%); the sign is right in 10, 11, 10, 9 and 10 of 11 (mark 80%). That passes.", "Undoped rutile TiO₂ is much too soft here. Its permittivity in r²SCAN+rVV10 is about 270 along a and 440 along c, against a measured 90 and 167 at room temperature, and 115 and 251 at 4 K (Samara and Peercy). So it probably turns polar too readily with strain or dopants. In PBEsol even the stress-free crystal distorts, by its vibration at (½, ½, ¼), which the real one doesn't.", "A ferroelectric cell's permittivity is that of one frozen domain. So a dopant or strain that makes it more polar can lower it here, and yet raise it at room temperature, by bringing the Curie point nearer. No such permittivity has a check against measurements.", "A finer k-mesh moved a soft mode's force constant by up to 0.1 eV/Å² in rutile, anatase and SrTiO₃, which is about 3% of a permittivity of 100, and 30% of one of 1,000. Equivalent axes can differ by as much. Four cases were repeated whole on finer meshes, which moved their gaps by under 1%.", "In the first 63 repeats in Quantum ESPRESSO, with other potentials, PBEsol's 1/ε differed by a median 3%. Soft crystals differed more: KTaO₃'s permittivity was about 330 here and 2,500 there, and BaO's 109 and 75.", "The learned potential slightly favours polar forms. Of the first 135 cells that were searched again from another seed, two ended lower, by 1 and 4 meV per formula unit. "], "static_permittivity_normal_to_the_film": {"r²SCAN+rVV10": 352, "PBEsol": 830, "LDA": 279}, "static_permittivity_along_a_b_c": {"r²SCAN+rVV10": [216, 216, 352], "PBEsol": [310, 310, 830], "LDA": [170, 170, 279]}, "mean_static_permittivity": {"r²SCAN+rVV10": 261, "PBEsol": 483, "LDA": 206}, "optical_permittivity_along_a_b_c": {"PBEsol on the r²SCAN+rVV10 structure": [7.47, 7.47, 8.81], "PBEsol": [7.43, 7.43, 8.81], "LDA": [7.51, 7.51, 8.82]}, "normal to the film": {"static_permittivity's_numerical_range": {"r²SCAN+rVV10": [330, 376], "PBEsol": [710, 980], "LDA": [265, 293]}, "permittivity_between_fields_of_±1_MV_per_cm": {"r²SCAN+rVV10": 277, "PBEsol": 370, "LDA": 241}, "polarisation_gained_in_each_field_uC_per_cm2": {"r²SCAN+rVV10": [24.41, 24.41], "PBEsol": [32.64, 32.64], "LDA": [21.26, 21.26]}, "energy_stored_in_each_field_J_per_cm3": {"r²SCAN+rVV10": [10.87, 10.87], "PBEsol": [11.55, 11.55], "LDA": [9.83, 9.83]}}, "soft_mode_along_a_b_c_per_cm": {"r²SCAN+rVV10": [125, 125, 119], "PBEsol": [103, 103, 77], "LDA": [140, 140, 136]}, "its_share_of_the_ions'_permittivity": {"r²SCAN+rVV10": [0.98, 0.98, 1.0], "PBEsol": [0.99, 0.99, 1.0], "LDA": [0.96, 0.96, 1.0]}, "the_cell's_lowest_and_highest_optical_vibration_per_cm": {"PBEsol": [26, 806]}, "gap_eV": {"r²SCAN+rVV10": 2.21, "PBEsol": 1.85, "LDA": 1.84, "HSE06": 3.41, "dielectric-dependent hybrid": 3.0}, "dielectric-dependent_hybrid's_share_of_exact_exchange": 0.126, "space_group": {"r²SCAN+rVV10": "P4_2/mnm", "PBEsol": "P4_2/mnm", "LDA": "P4_2/mnm"}, "a_b_c_A": {"r²SCAN+rVV10": [4.554, 4.554, 2.963], "PBEsol": [4.561, 4.561, 2.952], "LDA": [4.521, 4.521, 2.932]}, "angles_deg": {"r²SCAN+rVV10": [90.0, 90.0, 90.0], "PBEsol": [90.0, 90.0, 90.0], "LDA": [90.0, 90.0, 90.0]}, "volume_per_formula_unit_A3": {"r²SCAN+rVV10": 30.73, "PBEsol": 30.71, "LDA": 29.97}, "mean_polar_shift_of_Ti_along_a_b_c_A": {"r²SCAN+rVV10": [0.0, 0.0, 0.0], "PBEsol": [0.0, 0.0, 0.0], "LDA": [0.0, 0.0, 0.0]}, "as_a_film": {"normal_along_a_b_c": [0.0, 0.0, 1.0], "electrode's_a_A": {"r²SCAN+rVV10": [4.466], "PBEsol": [4.466], "LDA": [4.43]}, "strain_of_a_that_sets_the_plane_percent": {"r²SCAN+rVV10": [-0.64], "PBEsol": [-0.69], "LDA": [-0.67]}, "mean_stress_in_the_plane_GPa": {"r²SCAN+rVV10": -2.6, "PBEsol": -2.5, "LDA": -2.7}, "energy_over_the_stress-free_cell_meV_per_formula_unit": {"r²SCAN+rVV10": 3.1, "PBEsol": 3.2, "LDA": 3.2}}, "what_explains_them_in_r²SCAN+rVV10": {"by_element": {"Ti": {"mean_bond_A": 1.95, "shortest_bond_A": 1.946, "coordination": 6.0, "largest_shift_A": 0.0, "mean_PBEsol_born_charge_along_a_b_c_e": [6.36, 6.36, 7.61]}, "O": {"largest_shift_A": 0.01, "mean_PBEsol_born_charge_along_a_b_c_e": [-3.18, -3.18, -3.81]}}, "framework's_bonds": {"ideal": 48, "lost": 0, "new": 0}, "valence_edge": {"over_the_mean_potential_at_the_oxygen_cores_eV": 122.81, "elements'_shares": {"O": 0.98}}, "conduction_edge": {"over_the_mean_potential_at_the_oxygen_cores_eV": 125.02, "elements'_shares": {"Ti": 0.97}}}, "changes": {"from": "rutile TiO₂, as a (001) film at 0% biaxial strain", "1000 over the static permittivity normal to the film": {"r²SCAN+rVV10": 0.5, "PBEsol": 0.1, "LDA": 0.6, "methods_agree_on_the_sign": "too close to tell"}, "1000 over the mean static permittivity": {"r²SCAN+rVV10": 0.7, "PBEsol": 0.1, "LDA": 0.8, "methods_agree_on_the_sign": "too close to tell"}, "the permittivity between fields of ±1 MV/cm normal to the film": {"r²SCAN+rVV10": -27.0, "PBEsol": -45.0, "LDA": -31.0, "methods_agree_on_the_sign": "yes"}, "the gap, in eV": {"r²SCAN+rVV10": 0.0, "PBEsol": -0.02, "LDA": 0.0, "HSE06": 0.01, "dielectric-dependent hybrid": 0.0, "methods_agree_on_the_sign": "too close to tell"}}, "r²SCAN+rVV10_structure": {"cell_A": [[4.554, 4.554, 0.0], [4.554, -4.554, 0.0], [-4.554, 0.0, -5.927]], "fractional_positions": {"Ti": "0.3750 0.8750 0.7500; 0.1250 0.6250 0.2500; 0.8750 0.3750 0.7500; 0.2500 0.2500 0.5000; 0.6250 0.1250 0.2500; 0.0000 0.0000 0.0000; 0.7500 0.7500 0.5000; 0.5000 0.5000 0.0000", "O": "0.3750 0.1792 0.7500; 0.3750 0.5708 0.7500; 0.0542 0.7500 0.5000; 0.4458 0.7500 0.5000; 0.1250 0.3208 0.2500; 0.1250 0.9292 0.2500; 0.1958 0.5000 0.0000; 0.8750 0.0708 0.7500; 0.8750 0.6792 0.7500; 0.5542 0.2500 0.5000; 0.9458 0.2500 0.5000; 0.6250 0.4292 0.2500; 0.3042 0.0000 0.0000; 0.6958 0.0000 0.0000; 0.6250 0.8208 0.2500; 0.8042 0.5000 0.0000"}}, "notes_on_the_results": {"doubts": ["The functionals differ more than twofold on the static permittivity normal to the film."]}, "run_times": ["a search with the learned potential PET-MAD, 3 runs (12 to 24 atoms): 31 to 90 s each on 16 vCPUs (AMD EPYC).", "PBEsol relaxation in VASP, 7 runs (12 to 24 atoms): 243 to 577 s each on 16 vCPUs (AMD EPYC, Intel Xeon).", "PBEsol forces on displaced atoms in VASP, 9 runs (24 atoms): 512 to 931 s each on 16 vCPUs (AMD EPYC, Intel Xeon).", "r²SCAN+rVV10 relaxation in VASP, 3 runs (12 to 24 atoms): 843 to 1,492 s each on 16 vCPUs (AMD EPYC).", "PBEsol permittivity and Born charges by perturbation theory in VASP, 3 runs (24 atoms): 680 to 1,226 s each on 16 vCPUs (AMD EPYC).", "r²SCAN+rVV10 forces on displaced atoms in VASP, 4 runs (24 atoms): 689 to 877 s each on 16 vCPUs (AMD EPYC, Intel Xeon).", "r²SCAN+rVV10 relaxation under constant forces in VASP, 2 runs (24 atoms): 753 to 2,106 s each on 16 vCPUs (AMD EPYC).", "r²SCAN+rVV10 levels on a fine mesh in VASP (24 atoms): 472 s on 16 vCPUs (AMD EPYC).", "PBEsol relaxation under constant forces in VASP (24 atoms): 491 s on 16 vCPUs (AMD EPYC).", "PBEsol levels on a fine mesh in VASP, 3 runs (24 atoms): 130 to 295 s each on 16 vCPUs (AMD EPYC, Intel Xeon).", "LDA relaxation in VASP, 3 runs (12 to 24 atoms): 373 to 877 s each on 16 vCPUs (AMD EPYC).", "LDA forces on displaced atoms in VASP, 2 runs (24 atoms): 286 to 363 s each on 16 vCPUs (Intel Xeon).", "LDA permittivity and Born charges by perturbation theory in VASP (24 atoms): 761 s on 16 vCPUs (AMD EPYC).", "LDA relaxation under constant forces in VASP (24 atoms): 299 s on 16 vCPUs (AMD EPYC).", "LDA levels on a fine mesh in VASP (24 atoms): 258 s on 16 vCPUs (AMD EPYC).", "HSE06 single point in VASP, 2 runs (24 atoms): 617 to 667 s each on 32 vCPUs (AMD EPYC).", "dielectric-dependent hybrid single point in VASP (24 atoms): 613 s on 32 vCPUs (AMD EPYC)."]}